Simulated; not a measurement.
{"formula": "Ca3AsCl3", "space_group": "Pm-3m", "property": "Seebeck coefficient against doping and temperature", "of": {"carriers": "electrons"}, "method": {"name": "Boltzmann equation at a constant relaxation time, on HSE06's bands with spin–orbit coupling, as our own script fitted them to its levels and r²SCAN's", "program": "Our DFT code and BoltzTraP2 26.3.1", "known_error": "In our only tests with gaps over 1 eV in r²SCAN, on three oxides and TiCoSb, whose gaps reach 2.2 eV, it fell short of all 14 measured coefficients, typically by a third."}, "notes": ["BoltzTraP2 interpolated the bands from 69 k-points that symmetry leaves distinct, and misses further points near the edges by about 1 meV.", "Each mass is that of one parabolic band with as many electrons and the same conductivity or Seebeck coefficient.", "While one sign of carrier conducts, the coefficient depends on how the relaxation time changes with energy, and not on its length. The second set of values has scattering in proportion to the density of states, which in doped crystals missed measurements by more, nearly always falling short, and sometimes had the wrong sign.", "The highest power factor is sought among the dopings of 10¹⁷ to 10²¹ per cm³ that give the coefficient the carriers' own sign, and leave the Fermi level within 0.5 eV of the gap.", "Doping only moves the Fermi level in the static crystal's bands, which is crude at 10²¹ per cm³. Phonon drag and polarons are left out, and whether the crystal can be so doped or so heated isn't calculated.", "The remaining notes are on the crystal's structure and ground state.", "The gap in r²SCAN+rVV10 is typically 20 to 30% too narrow, by our tests."], "structure": {"cell": {"a": 5.716}, "sites": [["Ca", "3c", 0, 0.5, 0.5], ["As", "1b", 0.5, 0.5, 0.5], ["Cl", "3d", 0.5, 0, 0]], "relaxed_in": "r²SCAN+rVV10", "starting_structure": "a calculated one from the Materials Project"}, "values": {"net_doping_per_cm3": [1e+18, 1e+19, 1e+20, 1e+21], "seebeck_coefficient_microvolt_per_K": {"300 K": [-526, -329, -149, -44], "600 K": [-619, -421, -230, -82], "900 K": [-675, -477, -282, -114]}, "seebeck_coefficient_with_scattering_by_density_of_states_microvolt_per_K": {"300 K": [-475, -280, -109, -18], "600 K": [-566, -368, -180, -48], "900 K": [-619, -422, -229, -78]}, "conductivity_over_relaxation_time_1e18_per_ohm_m_s": {"300 K": [0.053, 0.53, 5.3, 48], "600 K": [0.052, 0.52, 5.1, 48], "900 K": [0.05, 0.5, 5.0, 47]}, "fermi_level_above_the_conduction_band_bottom_eV": {"300 K": [-0.09, -0.03, 0.05, 0.26], "600 K": [-0.24, -0.12, 0.01, 0.25], "900 K": [-0.41, -0.23, -0.04, 0.23]}, "conductivity_mass_in_electron_masses": {"300 K": [0.53, 0.53, 0.53, 0.58], "600 K": [0.54, 0.54, 0.55, 0.59], "900 K": [0.56, 0.56, 0.57, 0.6]}, "seebeck_mass_in_electron_masses": {"300 K": [1.3, 1.3, 1.3, 1.5], "600 K": [1.3, 1.3, 1.3, 1.4], "900 K": [1.4, 1.4, 1.4, 1.4]}, "highest_power_factor_over_relaxation_time_1e10_W_per_m_K2_s": {"300 K": 12, "600 K": 34, "900 K": 62}, "doping_at_that_power_factor_per_cm3": {"300 K": 1e+20, "600 K": 5e+20, "900 K": 7e+20}, "seebeck_coefficient_at_that_power_factor_microvolt_per_K": {"300 K": -126, "600 K": -122, "900 K": -136}, "gap_of_these_bands_eV": 2.65}, "ground_state": {"method": "r²SCAN+rVV10", "program": "our DFT code", "energy_above_hull_meV_per_atom": 0, "magnetic_order": "none"}, "repeats": [{"of": "Boltzmann transport at a constant relaxation time", "report": ["VASP repeated HSE06, without spin–orbit coupling and on a coarser k-mesh, at 41 of the fit's k-points, chiefly those near the carriers' band edges. Its levels near the edges there differ from our DFT code's by up to 12 meV, and the fit was made again with those differences added. What the finer mesh and the coupling do to the bands is still our DFT code's, and is unchecked. The interpolation, the sums and what is assumed of the scattering are the same for both codes.", "The bands then have a gap of 2.66 eV.", "At the same dopings, the Seebeck coefficients in μV/K are −526, −329, −149 and −43 at 300 K; −619, −421, −230 and −82 at 600 K; −675, −477, −282 and −114 at 900 K.", "The doped conductivities over the relaxation time, in 10¹⁸/(Ω m s), are 0.053, 0.53, 5.3 and 48 at 300 K; 0.052, 0.52, 5.1 and 48 at 600 K; 0.05, 0.5, 5.0 and 47 at 900 K."], "run_times": {"this_calculation": ["Our DFT code, HSE06 single point with band energies, 7 runs (7 atoms, 3×3×3 k-mesh): from 6 s (bands at 6 k-points) to 10 s (bands at 5 k-points) on 16 vCPUs (AMD EPYC), summing to 61 s.", "BoltzTraP2, band interpolation and Boltzmann transport (7 atoms, 7 bands, 69 irreducible k-points): 3 s on 4 vCPUs (Intel Xeon).", "BoltzTraP2, band interpolation and search for valleys (7 atoms, 7 bands, 69 irreducible k-points): 2 s on 4 vCPUs (Intel Xeon)."]}}], "notes_on_the_results": {"notes": ["The bands are r²SCAN's, corrected by a fit to HSE06's own levels at 51 k-points. Near the edges the fit misses a point that is left out of it by about 2 meV, on average.", "The bands have a gap of 2.65 eV, against a gap of 2.07 eV in r²SCAN with spin–orbit coupling.", "Within 0.3 eV of their bottom, the conduction bands have minima at Γ (one valley, shared by 3 bands)."]}, "run_times": {"this_property": ["Our DFT code, r²SCAN single point, 2 runs (7 atoms): 7 s (54 k-points) and 8 s (256 k-points) on 4 vCPUs (AMD EPYC).", "Our DFT code, r²SCAN single point with band energies, 2 runs (7 atoms, 54 k-points): 6 s (bands at 3 k-points) and 9 s (bands at 36 k-points) on 4 vCPUs (AMD EPYC).", "Our DFT code, r²SCAN+SOC single point with band energies, 2 runs (7 atoms, 54 k-points): 15 s (bands at 6 k-points) and 26 s (bands at 19 k-points) on 4 vCPUs (AMD EPYC).", "Our DFT code, r²SCAN+SOC single point with band energies, 2 runs (7 atoms, 54 k-points): 8 s (bands at 28 k-points) and 14 s (bands at 46 k-points) on 16 vCPUs (AMD EPYC).", "Our DFT code, HSE06+SOC single point with band energies, 2 runs (7 atoms, 32 k-points, light settings): 33 s (bands at 25 k-points) and 47 s (bands at 20 k-points) on 16 vCPUs (AMD EPYC).", "BoltzTraP2, band interpolation and Boltzmann transport (7 atoms, 7 bands, 69 irreducible k-points): 4 s on 4 vCPUs (AMD EPYC).", "BoltzTraP2, band interpolation and search for valleys (7 atoms, 7 bands, 69 irreducible k-points): 2 s on 4 vCPUs (Intel Xeon)."]}}